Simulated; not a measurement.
{"material": "amorphous As₃₉Si₂₉Te₃₂", "family": "infrared chalcogenide glasses", "design": {"base": "Te", "second": "Si", "second_percent": 29, "third": "As", "third_percent": 39, "fourth": null, "fourth_percent": 0}, "nominal_atomic_percent": {"As": 39.0, "Si": 29.0, "Te": 32.0}, "method": "One cell of this glass, which learned potentials quenched from the melt and DFT then relaxed. One cell's values scatter about the glass's. The melts were cooled under a load, which was chosen to bring six trial glasses near their measured densities. So fast a quench leaves more disorder than a real glass has, and the composition may really crystallise or unmix. VASP then calculated the cells in r²SCAN+rVV10 at one k-point, without spin. A cell counts as relaxed if no force is over 0.15 eV/Å. A learned potential proposes how the ions follow a strain or a field, and directions in which it slides are pinned. That can leave one cell's modulus a fifth too high. The moduli are Voigt's averages, an upper bound. Neighbours are counted within 0.4 Å of the sum of their covalent radii but not across four-membered rings, and their means are over the atoms. The mean bond length averages each kind of bond's median. The formation energy is from the elements' crystals and molecules, whose runs had their own cutoff and k-meshes, with no correction. The electrons' responses are plain r²SCAN's. The spectrum is of independent electrons on a finer mesh, with the empty bands raised by HSE06's shift. Tauc's line is fitted where α is 100,000 to 400,000 per cm. The index is at 1550 nm, from that spectrum alone. The index leaves out the defects' absorption, below the Tauc gap or under 0.25 eV in r²SCAN. A nearly gapless cell's index can be a fifth from the others'.", "check_against_measurements": {"summary": "Against measurements on chalcogenide films and glasses, this method's mean error, and its root-mean-square error in a change, were: density 3% low and 4% (32 cases, and 1 with no value); Young's modulus 14% low and 20% (32 cases); index 7% high and 11% (18 cases); dielectric constant κ 4% high and 24% (8 cases, and 2 with no value); Tauc gap 22% low and 29% (27 cases). Over amorphous materials of all sorts, they were 1% high and 2% for 50 bond lengths, and 1% high and 13% for 53 coordination numbers. Between like materials the Tauc gap did no better than predicting no change. There were too few cases to judge dielectric constant κ. No formation energy or thermal conductivity was compared.", "properties": {"density": {"bar": "met", "least_change_taken_as_resolved": "10%"}, "Young's modulus": {"bar": "missed, with an error in a change of 20%, against a bar of 13% and 44% for predicting no change", "least_change_taken_as_resolved": "22%"}, "refractive index": {"bar": "missed, with an error in a change of 11%, against a bar of 3.5% and 22% for predicting no change", "least_change_taken_as_resolved": "13%"}, "mean bond length": {"bar": "missed, with an error in a change of 2.7% among films, against a bar of 2% and 22% for predicting no change", "least_change_taken_as_resolved": "4%"}, "mean coordination number": {"bar": "missed, with an error in a change of 13% (15% among films), against a bar of 10% and 69% for predicting no change", "least_change_taken_as_resolved": "17%"}}, "failed": {"Tauc gap, between like materials": "an error in a change of 29%, against a bar of 9% and 24% for predicting no change"}}, "atoms_in_the_cell": {"As": 38, "Si": 28, "Te": 31}, "density_g_per_cm3": 4.209, "youngs_modulus_gpa": 23.494, "mean_coordination": 2.99, "mean_bond_length_angstrom": 2.488, "formation_energy_ev_per_atom": 0.051, "static_dielectric_constant": 11.718, "refractive_index": 3.25, "tauc_gap_ev": 1.167, "bulk_modulus_gpa": 16.952, "shear_modulus_gpa": 9.257, "electronic_dielectric_constant": 9.635, "hse06_gap_between_levels_at_gamma_ev": 1.175, "failures": [], "structure_from_the_learned_potential": {"cubic_cell_side_angstrom": 14.314, "positions_angstrom": {"As": [[2.1, 2.51, 4.487], [2.882, 2.895, 2.154], [10.472, 9.833, 3.739], [11.819, 12.695, 6.333], [8.474, 11.055, 11.558], [9.733, 10.199, 7.722], [8.332, 8.178, 9.253], [1.237, 7.004, 1.917], [7.375, 14.074, 3.058], [11.843, 0.183, 0.606], [6.704, 0.2, 13.454], [11.36, 6.319, 0.893], [10.432, 0.95, 13.012], [3.279, 13.853, 7.183], [9.413, 4.517, 7.762], [11.095, 5.705, 4.562], [13.787, 8.379, 3.209], [2.602, 11.775, 1.873], [5.189, 13.862, 1.064], [11.527, 10.246, 5.961], [2.423, 13.836, 3.174], [7.147, 7.589, 11.356], [0.131, 4.864, 2.526], [7.741, 7.565, 5.502], [12.416, 6.261, 6.55], [1.823, 1.299, 10.865], [2.301, 5.628, 12.777], [6.694, 3.012, 1.489], [3.523, 1.988, 7.673], [11.008, 13.929, 4.378], [0.284, 13.574, 4.326], [9.018, 12.444, 0.93], [10.702, 7.5, 9.538], [13.898, 0.784, 7.876], [14.164, 1.65, 3.904], [11.05, 8.023, 11.906], [9.091, 6.698, 1.9], [8.663, 1.742, 2.326]], "Si": [[9.708, 7.581, 4.105], [4.91, 1.646, 2.201], [10.066, 5.286, 9.918], [4.714, 11.126, 4.756], [0.984, 13.64, 6.618], [7.854, 9.807, 6.289], [10.661, 11.922, 11.778], [3.619, 11.954, 12.557], [8.432, 10.872, 4.344], [6.496, 4.347, 9.786], [8.861, 8.834, 12.447], [9.945, 12.581, 7.827], [12.626, 6.336, 2.9], [7.911, 6.426, 7.62], [11.129, 12.385, 14.126], [4.072, 4.928, 2.605], [8.793, 13.156, 4.71], [4.049, 1.628, 10.006], [3.978, 13.405, 4.937], [1.163, 4.703, 4.664], [7.445, 12.19, 13.414], [8.76, 0.447, 0.313], [1.352, 2.176, 8.681], [13.938, 4.418, 6.415], [13.23, 2.17, 6.04], [0.543, 11.888, 0.533], [10.52, 3.321, 13.087], [8.074, 5.454, 11.086]], "Te": [[1.004, 11.092, 9.85], [2.583, 10.027, 3.848], [5.44, 10.232, 7.015], [10.565, 13.774, 10.017], [8.822, 9.034, 0.672], [3.688, 12.183, 10.035], [0.166, 6.817, 13.807], [12.315, 10.188, 11.083], [0.701, 4.616, 8.694], [5.506, 5.824, 8.006], [3.291, 14.251, 13.567], [3.179, 6.234, 4.587], [4.296, 6.004, 0.326], [0.107, 0.031, 14.295], [7.833, 2.543, 8.666], [5.651, 1.056, 4.637], [10.735, 1.879, 5.724], [11.516, 3.699, 1.027], [0.873, 11.165, 7.103], [6.416, 4.668, 3.471], [7.835, 13.662, 6.973], [8.248, 4.348, 13.295], [11.899, 3.994, 11.078], [6.364, 10.499, 2.933], [1.613, 10.474, 13.011], [5.935, 14.307, 10.127], [1.191, 3.19, 12.696], [0.069, 7.814, 5.69], [12.661, 10.706, 0.951], [4.716, 3.633, 11.361], [5.452, 10.614, 13.643]]}}, "structure_relaxed_by_dft": {"cubic_cell_side_angstrom": 14.413, "positions_angstrom": {"As": [[2.107, 2.518, 4.517], [2.895, 2.934, 2.188], [10.553, 9.888, 3.802], [11.922, 12.69, 6.405], [8.533, 11.141, 11.683], [9.74, 10.249, 7.778], [8.387, 8.261, 9.389], [1.258, 7.042, 1.977], [7.425, 14.106, 3.04], [11.931, 0.164, 0.704], [6.751, 0.237, 13.454], [11.403, 6.357, 0.899], [10.547, 0.943, 13.162], [3.333, 13.979, 7.198], [9.559, 4.631, 7.864], [11.161, 5.729, 4.563], [13.862, 8.43, 3.174], [2.62, 11.915, 1.824], [5.19, 13.982, 0.977], [11.566, 10.22, 6.068], [2.448, 13.97, 3.164], [7.225, 7.639, 11.528], [0.102, 4.888, 2.523], [7.805, 7.612, 5.556], [12.456, 6.263, 6.559], [1.906, 1.383, 10.907], [2.452, 5.709, 12.923], [6.718, 3.049, 1.553], [3.616, 2.016, 7.679], [11.119, 13.93, 4.451], [0.308, 13.673, 4.311], [9.046, 12.565, 0.94], [10.77, 7.612, 9.694], [14.089, 0.778, 7.907], [14.265, 1.652, 3.916], [11.134, 8.147, 12.057], [9.126, 6.748, 1.899], [8.68, 1.725, 2.328]], "Si": [[9.758, 7.623, 4.129], [4.912, 1.637, 2.194], [10.162, 5.371, 10.054], [4.746, 11.208, 4.773], [1.053, 13.741, 6.604], [7.88, 9.883, 6.303], [10.708, 12.036, 11.882], [3.585, 12.092, 12.578], [8.492, 10.947, 4.353], [6.626, 4.403, 9.866], [8.933, 8.927, 12.606], [10.007, 12.628, 7.895], [12.704, 6.371, 2.905], [8.013, 6.529, 7.702], [11.172, 12.504, 14.242], [4.101, 4.941, 2.711], [8.865, 13.225, 4.726], [4.151, 1.591, 10.014], [3.981, 13.476, 4.925], [1.103, 4.688, 4.68], [7.486, 12.314, 13.495], [8.775, 0.465, 0.275], [1.442, 2.196, 8.684], [13.995, 4.411, 6.452], [13.357, 2.135, 6.076], [0.523, 11.995, 0.526], [10.584, 3.322, 13.24], [8.158, 5.515, 11.232]], "Te": [[0.86, 11.212, 9.876], [2.638, 10.119, 3.76], [5.472, 10.33, 7.048], [10.554, 13.867, 10.095], [8.9, 9.128, 0.731], [3.563, 12.326, 10.06], [0.258, 6.794, 13.923], [12.365, 10.311, 11.149], [0.664, 4.602, 8.731], [5.622, 5.837, 8.049], [3.258, 14.382, 13.622], [3.12, 6.219, 4.688], [4.354, 6.026, 0.396], [0.016, 0.015, 14.35], [8.031, 2.654, 8.736], [5.681, 0.994, 4.608], [10.856, 1.755, 5.854], [11.553, 3.734, 1.094], [1.023, 11.258, 7.102], [6.43, 4.624, 3.614], [7.955, 13.794, 6.985], [8.275, 4.265, 13.371], [11.959, 4.065, 11.243], [6.399, 10.554, 2.97], [1.575, 10.611, 13.057], [5.93, 14.253, 10.162], [1.3, 3.293, 12.712], [14.376, 7.869, 5.678], [12.718, 10.816, 0.964], [4.83, 3.599, 11.375], [5.449, 10.786, 13.711]]}}, "run_times": ["melt and quench on a learned NEP in LAMMPS, and an anneal on PET-MAD-S 1.6, 6 runs (97 to 103 atoms): 677 to 1,319 s each on 4 vCPUs (AMD EPYC, Intel Xeon).", "r²SCAN+rVV10 relaxation in VASP, 6 runs (97 to 103 atoms): 305 to 1,207 s each on 16 vCPUs (AMD EPYC, Intel Xeon).", "r²SCAN response to a field in VASP, 4 runs (97 to 103 atoms): 1,590 to 3,509 s each on 16 vCPUs (AMD EPYC, Intel Xeon).", "r²SCAN+rVV10 force constants in VASP, 4 runs (97 to 103 atoms): 639 to 977 s each on 16 vCPUs (AMD EPYC).", "r²SCAN+rVV10 elastic constants in VASP, 6 runs (97 to 103 atoms): 695 to 2,037 s each on 16 vCPUs (AMD EPYC).", "HSE06 levels in VASP, 4 runs (97 to 103 atoms): 140 to 299 s each on 16 vCPUs (AMD EPYC).", "r²SCAN optical spectrum in VASP, 4 runs (97 to 103 atoms): 377 to 883 s each on 16 vCPUs (AMD EPYC, Intel Xeon)."]}